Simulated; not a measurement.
{"formula": "Y4Zn2S", "space_group": "C2/m", "property": "a calculation that gave no result", "of": {"calculation": "the spins' linear response", "settings": {"transition": "Néel", "functional": "r2SCAN"}}, "method": {"name": "the spins' linear response, for the crystal as relaxed in r²SCAN", "program": "dft"}, "caution": "The crystal's structure or ground state is in some doubt; see the notes after the results.", "structure": {"cell": {"a": 12.661, "b": 3.89, "c": 8.637, "beta": 125.46}, "sites": [["Y", "4i", 0.0883, 0, 0.376], ["Y", "4i", 0.326, 0, 0.9132], ["Zn", "4i", 0.3866, 0, 0.3275], ["S", "2a", 0, 0, 0]], "relaxed_in": "r²SCAN", "starting_structure": "a calculated one from the Alexandria database"}, "ground_state": {"method": "r²SCAN", "program": "dft", "energy_above_hull_meV_per_atom": 24, "magnetic_order": "antiferromagnetic"}, "notes_on_the_results": {"notes": ["The calculation in r²SCAN gave no ordering temperature. The response couldn't be completed, as happens where a moment dies on the finer mesh or the state is unstable, so there are no values.", "The remaining notes are on the crystal's structure and ground state.", "DFT often gives a metal weak moments that the real one lacks, so this one's may not be real."]}, "run_times": {"this_calculation": ["r²SCAN single point (7 atoms, 108 k-points, spin-polarised, light settings): 20 s on 4 vCPUs (Intel Xeon).", "r²SCAN single point with exchange couplings, stopped by an error (7 atoms, 540 k-points, spin-polarised): 2.5 min on 16 vCPUs (Intel Xeon).", "Together these used 41 vCPU-minutes."]}}